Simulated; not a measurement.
{"formula": "Y2O3", "space_group": "Ia-3", "property": "point defect", "of": {"defect": "interstitial Ag"}, "method": {"name": "r²SCAN supercell at one k-point, searched from several starting structures in PBEsol, corrected for its size, and set against HSE06's band edges, with the energies of the states that are stable or nearly so from a larger supercell of 160 atoms", "program": "VASP 6.6.1, with our DFT code for the band edges and the permittivity, and pydefect 0.10.1 for the correction", "known_error": "Twenty-nine levels of Ti to Cu, nearly all in tetrahedral semiconductors, were 0.2 eV from measured ones on average, but both in gaps of over 3.5 eV were 0.8 too high; formation energies were 0.5 eV off for Schottky and Frenkel pairs, nearly all in halides, and a like calculation of neutral oxygen vacancies was 0.8 eV off; those tests had no larger supercell and no 4d or 5d guest."}, "notes": ["Where Ag has a partly filled d or f shell, its levels are less sure, since r²SCAN misplaces such a shell.", "The remaining notes are on the crystal's structure and ground state.", "The gap in r²SCAN is typically 20 to 30% too narrow, by our tests."], "caution": "Some of these results are doubtful; see the notes after them.", "structure": {"cell": {"a": 10.61}, "sites": [["Y", "8a", 0, 0, 0], ["Y", "24d", 0.2826, 0, 0.25], ["O", "48e", 0.0983, 0.1408, 0.6299]], "relaxed_in": "r²SCAN", "starting_structure": "a measured one from the Crystallography Open Database"}, "values": {"host_band_gap_eV": 5.65, "stable_charges": null, "transition_levels": [{"charges": "+3/+2", "above_valence_band_eV": 0.62, "below_conduction_band_eV": 5.04}, {"charges": "+2/+1", "above_valence_band_eV": 1.03, "below_conduction_band_eV": 4.62}, {"charges": "+1/0", "above_valence_band_eV": null, "below_conduction_band_eV": null}, {"charges": "0/-1", "above_valence_band_eV": null, "below_conduction_band_eV": null}], "formation_energy_with_fermi_level_at_valence_band_top_eV": {"+3": -0.97, "+2": -0.35, "+1": 0.68, "0": null, "-1": 10.12}, "formation_energy_with_fermi_level_in_mid_gap_eV": 3.51, "growth_for_these_energies": {"favours_the_defect": "most", "chemical_potentials_from_elements_at_0_K_eV": {"Ag": 0.0}, "in_equilibrium_with": ["elemental Ag"]}, "unpaired_electrons": {"+3": 2, "+2": 1, "+1": 0, "0": 1, "-1": 0}}, "ground_state": {"method": "r²SCAN", "program": "our DFT code", "energy_above_hull_meV_per_atom": 0, "magnetic_order": "none"}, "notes_on_the_results": {"notes": ["Charges from +3 to −3 were calculated, in a supercell of 80 atoms whose images lie 10.6 Å apart. There, at one mean-value k-point, away from Γ, VASP relaxed 21 defect structures with PBEsol, and then, with r²SCAN, the best at each charge that the defect held. A relaxation stops, often at its first step in the second functional, once it is predicted to gain under 4 meV more in the first or 8 meV in the second, and that gain is counted. One that runs out of steps may have up to 50 meV left. The size correction (after Kumagai and Oba) uses a static permittivity of 12.8.", "Aligned by the mean electrostatic potential, HSE06's valence-band top lies 0.74 eV below r²SCAN's, and its conduction-band bottom 0.24 eV above r²SCAN's, whose gap is 4.67 eV with the supercell's settings. Unless it is said below, a deep level stays put while those edges move, so its depth changes by that edge's shift.", "With r²SCAN, VASP also relaxed the states that are stable or nearly so in a larger supercell, of 160 atoms whose images lie 15.0 Å apart, and corrected them likewise. That changed their energies by +0.08 eV at +3, +0.03 eV at +2, 0.00 eV at +1, −0.04 eV at 0 with the electron trapped, −0.04 eV at −1 and −0.07 eV at −2. The results include those changes, while the structures, the relaxation that follows a capture and any other state's energy are the first cell's. Counting from the valence-band top, the first cell alone gave (+3/+2) at 0.67 eV; (+2/+1) at 1.07 eV; (+1/0) at 4.43 eV; (0/−1) unsettled at 5.05 eV; (−1/−2) at 5.45 eV. Not all of that is settled.", "The charges' crossing (+1/−1) lies 4.72 eV above the valence-band top.", "At a charge of +1, it has 6 O at 2.38 Å and 6 Y at 2.81 Å. At a charge of +2, with one unpaired electron and 84% of the atoms' spin on one Ag and four O, it has 6 O at 2.23 to 2.43 Å. At a charge of +3, with two unpaired electrons and 85% of the atoms' spin on one Ag and six O, it has 6 O at 2.23 Å. At a charge of −1, it has 6 O at 2.60 Å and 6 Y at 2.75 Å. At a charge of −2, with one unpaired electron, it has 6 O at 2.63 Å and 6 Y at 2.73 Å. At a charge of 0 the defect has the localised electron. 31% of its orbital is on one Ag, with 22% in all on three Y and 20% in all on three O nearby. The Ag's 6 bonds to O, of 2.38 Å, lengthen by between 0.08 and 0.13 Å.", "The following capture's numbers are only for information, and aren't settled, since the energy of one of its two charges isn't. At a charge of 0 the defect can capture a hole from the valence-band top, which frees 4.39 eV. The atoms then move, by 2.2 amu^½ Å in mass-weighted distance, and give 1.11 eV to phonons, so the emission peaks at 3.28 eV. Of that relaxation, 0.33 eV is the correction for the cell's size, mostly for the ions' polarisation beyond it. The motion and its forces are only those within the cell. By the forces that set off that motion, the phonons' mean energy is 59 meV, and so the Huang–Rhys factor is 19. That makes the band 0.60 eV wide at half its height in the cold, and 0.67 eV at 300 K. The two states' parabolas cross 2.4 eV up, which is the classical barrier to capture without light. Any error in HSE06's gap passes into these energies.", "At a charge of 0 the electron settles deeply on Ag, whose empty levels r²SCAN may put far too low, so that charge's energy and levels aren't settled. A charge more negative than −1 would be unusual for this defect, and isn't counted. Its last electrons may be trapped on the host's atoms beside it. Whether a charge more negative than −1 is stable isn't known, since that turns on an energy that this method can't give.", "These numbers aren't settled, and are only for information. The charges that came out stable are +3, +2, +1, 0, −1 and −2. With the Fermi level at the valence-band top, the formation energy came out at 5.07 eV at a charge of 0, 15.54 eV at −2 and 21.62 eV at −3. A localised carrier's energy is from an orbital of the distorted cell without it, and moves with its band edge from r²SCAN to HSE06. Counted from the valence-band top, the runs put the level (+1/0) at 4.39 eV, the level (0/−1) at 5.04 eV and the level (−1/−2) at 5.42 eV.", "With the Fermi level less than 0.32 eV above the valence-band top its energy is below zero, so it would form until it had pushed the Fermi level back.", "The size correction reaches 1.7 eV in the first supercell, so the energy at a charge of +3 is less sure. The level (+3/+2) lies inside r²SCAN's own valence band, and would leave the gap if it moved with that edge to HSE06's. By this method, the last hole at a charge of +3 is bound hardly more deeply, if at all, than one that traps itself in the perfect crystal, which gains 0.51 eV with its self-interaction avoided. So it may belong or pass to the host, and that charge may not be stable. No charge more positive than +3 was calculated, though it may reach one, so a level may be missing, and the formation energy too high. Each charge's spin was chosen at a k-point that splits degenerate levels, and in PBEsol unless another came close there, so a higher one may be the true one. Only its likeliest places were calculated, so a lower one may have been missed. Only the nearest neighbours are listed, so longer bonds may be left out. HSE06 often makes so wide a gap too narrow, by a few tenths of an eV or, in the widest, by over 2 eV, so levels may lie further from one edge or both than is given, and one just inside the true gap may be missed. The edges' error also passes into the formation energies of charged states, and of those with a shallow or localised carrier.", "This defect has no settled list of stable charges in r²SCAN, so the functionals aren't compared on those, or on whether it has donor or acceptor levels. Of the levels that can be compared, (+3/+2) differs most: r²SCAN and HSE06 put it 11% and 7% of the way up their gaps, and differ by 4% of the gap. Levels that aren't settled in r²SCAN are left out of this comparison, and the functionals may differ more on those. These results aren't independent: the hybrid starts from r²SCAN's structures and spins and tries no other charge, and r²SCAN takes HSE06's band edges. The defect wasn't calculated in DD-RSH-CAM.", "Across a series of dopants between the atoms in this crystal, r²SCAN and HSE06 agree on the trend of the levels that both give as values. Among 8 dopants, 32 pairs of those levels have the same charges and lie at least 5% of the gap apart in some functional, and both put 32 of these pairs in the same order. That leaves out any level that one of them doesn't settle, on which they may agree less. On whether a dopant can turn positive, negative, both or neither anywhere in the gap, they agree for 6 of the 7 whose stable charges both give. DD-RSH-CAM has too few of those levels to be compared.", "The remaining notes are on the crystal's structure and ground state.", "Only estimates put some other structures of this formula higher, so one may still be lower. They rest partly on a stored DFT result in ABINIT's r²SCAN, shifted by a fit to the scale of our DFT code's r²SCAN, and partly on structures that a learned potential relaxed, and DFT didn't."]}, "run_times": {"this_property": ["Our DFT code, r²SCAN single point (40 atoms, 3×3×3 k-mesh): 11 s on 4 vCPUs (Intel Xeon 6975P-C).", "Our DFT code, HSE06 single point with band energies (40 atoms, 2×2×2 k-mesh, bands at 2 k-points): 1.7 min on 16 vCPUs (AMD EPYC).", "Our DFT code, r²SCAN single point with band energies (40 atoms, 32 k-points, bands at 4 k-points): 79 s on 4 vCPUs (AMD EPYC 7R43).", "Our DFT code, r²SCAN DFPT Γ-point phonons, permittivity and Born charges with their ground state (40 atoms, 3×3×3 k-mesh, further k-points of its own for the field's response): 6 s on one H100 GPU.", "pydefect, finite-size charge corrections, 36 runs: 2 to 3 s each on 4 vCPUs, summing to 94 s.", "Its runs, timed or not, include those on the perfect crystal, and any on an element, but not those behind its hull of competing phases."]}}